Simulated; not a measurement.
{"material": "Cmcm HfGe₂(001) on P6₃/mmc TiSe(10-10)", "family": "joints between two conductors", "design": {"substrate": "TiSe", "film": "HfGe2", "fit": 1}, "method": "One abrupt interface between two stoichiometric slabs in vacuum, at 0 K, with the film strained to the substrate. Indices are on the axes of each space group's standard setting. Each crystal was relaxed beforehand in r²SCAN+rVV10 in VASP. The learned potential PET-MAD ranked its faces and endings, and with D3 chose the arrangement, and but for magnetic metals and some other magnets set the film's thinning and inner displacements and each slab's far face, which DFT holds as they are. r²SCAN+rVV10 in our DFT code (PAW, 480 eV, dipole correction) relaxed up to 6 Å on each side of the interface, and the same atoms of each slab alone, for up to three pairs of endings. The values are those of the pair with the highest work of separation less the cost of its two cuts, which is the potential's less what the bare slabs gain in DFT.", "check_against_measurements": {"summary": "The works were compared with published values for 30 pairs. The 6 pairs of solid elements, whose values rest on estimated surface energies, were 0.27 J/m² off (root mean square), but the 24 of a metal on a carbide, nitride or boride, mostly measured as liquid drops and then raised by 28% (the median by which the solid metals' calculated surface energies exceed their liquids' measured surface tensions), were 1.3 J/m² too high on average, and their differences hardly beat predicting none (1.15 against 1.26 J/m²). The work functions of 41 faces, nearly all of elements, were 0.31 eV off, and 0.11 eV too low on average. Works between other compounds, and the distance, are unchecked. About a fifth of the library was added after this comparison: most of its magnets, ordered alloys and semimetals, every crystal of over 24 atoms, and those with Pr, Nd or a noble gas.", "properties": {"work of separation": {"bar": "missed, with an error in a change of 1.18 J/m², against a bar of 0.45 and 1.44 for predicting no change", "least_change_taken_as_resolved": "1.45 J/m²"}, "contact potential": {"bar": "missed, with an error in a change of 0.41 eV, against a bar of 0.30 and 0.82 for predicting no change", "least_change_taken_as_resolved": "0.45 eV"}}}, "warnings": ["Nothing tests how far the two crystals would react in time, or whether this interface could be grown. Other faces, endings or oxygen contents can give very different values."], "caution": "Some of these results are doubtful; see the notes after them.", "substrate": {"formula": "TiSe", "space_group": "P6_3/mmc", "lattice_lengths_A": [3.415, 3.415, 6.753], "face": "(10-10)", "cells_in_the_ending": 1, "outer_planes_before_relaxing": "Se, Ti₂ at 1.0 Å, Se at 2.0 Å, Se at 3.0 Å", "on_the_relaxed_bare_face": "each element's outermost atom lies at a depth of 0.0 Å for Se and 1.2 Å for Ti", "bare_work_function_eV": 3.94}, "film": {"formula": "HfGe2", "space_group": "Cmcm", "lattice_lengths_A": [3.78, 14.938, 3.733], "face": "(001)", "cells_in_the_ending": 1, "outer_planes_before_relaxing": "HfGe₂, HfGe₂ at 1.9 Å", "on_the_relaxed_bare_face": "each element's outermost atom lies at a depth of 0.0 Å for Ge and 0.3 Å for Hf", "note": "The lattice lengths are the unstrained crystal's, and the bare levels the strained film's.", "bare_work_function_eV": 4.35}, "fit": "4 cells of HfGe₂(001) on 5 of TiSe(10-10), with [100] along [1-21-3], in 115.3 Å² and 164 atoms; the film is strained by +2.1% and +0.0% in the plane and −0.6% along its normal", "values": {"work_of_separation_J_per_m2": 1.18, "shortest_distance_across_A": 2.48, "contact_potential_eV": 0.41}, "standard_errors": {}, "definitions": {"work_of_separation_J_per_m2": "The energy to part the interface into two relaxed slabs, with the film still strained.", "shortest_distance_across_A": "The shortest distance between an atom of the substrate and one of the film.", "contact_potential_eV": "The film's work function less the substrate's, on the bare faces that join."}, "search": ["the learned potential PET-MAD, with D3's dispersion, relaxed 32 placings, and has a work of separation of 1.40 J/m² for this one", "TiSe ends, before relaxing and in one cell of its face, in Se, Ti₂ at 1.0 Å, Se at 2.0 Å, Se at 3.0 Å", "HfGe₂ ends, before relaxing and in one cell of its face, in HfGe₂, HfGe₂ at 1.9 Å"], "other_endings": [], "bonding": "shortest distance across 2.48 Å (Ge–Se, the film's atom first); contacts within 1.17 times their covalent radii and 0.7 Å of both atoms' shortest: Ge–Se 0.9 per nm² at 2.48 Å, Ge–Ti 12.1 per nm² at 2.51–3.17 Å, Hf–Se 5.2 per nm² at 2.65–2.89 Å, Hf–Ti 2.6 per nm² at 3.10–3.29 Å", "structure": {"cell_A": [[3.415, 6.753, 0.0], [-13.659, 6.753, 0.0], [0.0, 0.0, 38.4]], "symbols": "Se Ti Ti Se Se Ti Ti Se Se Ti Ti Se Se Ti Ti Se Se Ti Ti Se Se Ti Ti Se Se Ti Ti Se Se Ti Ti Se Se Ti Ti Se Se Ti Ti Se Se Ti Ti Se Se Ti Ti Se Se Ti Ti Se Se Ti Ti Se Se Ti Ti Se Se Ti Ti Se Se Ti Ti Se Se Ti Ti Se Se Ti Ti Se Se Ti Ti Se Hf Ge Ge Hf Ge Ge Hf Ge Ge Hf Ge Ge Hf Ge Ge Hf Ge Ge Hf Ge Ge Hf Ge Ge Hf Ge Ge Hf Ge Ge Hf Ge Ge Hf Ge Ge Hf Ge Ge Hf Ge Ge Hf Ge Ge Hf Ge Ge Hf Ge Ge Hf Ge Ge Hf Ge Ge Hf Ge Ge Hf Ge Ge Hf Ge Ge Hf Ge Ge Hf Ge Ge Hf Ge Ge Hf Ge Ge Hf Ge Ge Hf Ge Ge", "substrate_atoms": 80, "positions_from_the_learned_potential_A": [[-10.25, 8.44, 7.18], [-8.54, 6.95, 8.46], [-8.54, 9.93, 8.46], [-10.24, 5.07, 9.04], [-8.54, 8.44, 10.37], [-6.83, 6.71, 11.16], [-6.83, 10.17, 11.17], [-8.54, 11.82, 12.17], [-10.26, 8.35, 13.19], [-8.53, 6.69, 14.24], [-8.55, 10.07, 14.03], [-6.85, 11.69, 15.19], [-8.52, 8.47, 16.12], [-10.35, 6.78, 16.96], [-10.34, 9.99, 17.18], [-8.68, 11.62, 18.23], [-6.83, 8.44, 7.18], [-5.12, 6.95, 8.46], [-5.12, 9.93, 8.46], [-6.83, 5.07, 9.04], [-5.13, 8.44, 10.37], [-3.42, 6.71, 11.16], [-6.83, 3.42, 11.17], [-8.54, 5.07, 12.17], [-6.83, 8.36, 13.18], [-5.14, 6.73, 14.28], [-5.15, 10.09, 14.04], [-6.83, 4.89, 15.15], [-5.07, 8.53, 16.18], [-6.74, 6.75, 16.84], [-6.74, 10.11, 17.44], [-8.53, 5.44, 18.08], [-3.42, 8.44, 7.18], [-1.71, 6.95, 8.46], [-5.12, 3.18, 8.46], [-3.42, 5.07, 9.04], [-1.71, 8.44, 10.37], [-0.0, 6.71, 11.16], [-3.42, 3.42, 11.17], [-5.12, 5.07, 12.17], [-3.41, 8.39, 13.19], [-1.67, 6.76, 14.26], [-5.08, 3.33, 14.06], [-3.38, 5.01, 15.14], [-1.7, 8.52, 16.2], [-3.38, 6.76, 17.04], [-3.46, 10.14, 17.37], [-5.03, 5.05, 18.01], [-0.0, 1.69, 7.18], [-11.95, 6.95, 8.46], [-11.95, 9.93, 8.46], [-10.24, 11.82, 9.04], [-11.96, 8.44, 10.37], [-10.25, 6.71, 11.16], [-10.25, 10.17, 11.17], [1.71, 5.07, 12.17], [-0.01, 1.61, 13.16], [-11.98, 6.69, 14.29], [-11.96, 10.08, 14.01], [-10.24, 11.67, 15.12], [-12.09, 8.49, 16.13], [-10.3, 13.38, 17.01], [0.04, 2.69, 18.21], [1.6, 4.92, 17.84], [-0.0, 8.44, 7.18], [1.7, 6.95, 8.46], [-1.71, 3.18, 8.46], [-0.0, 5.07, 9.04], [-1.71, 1.69, 10.37], [-10.25, 13.46, 11.16], [-0.0, 3.42, 11.17], [-1.71, 5.07, 12.17], [0.02, 8.38, 13.19], [1.71, 6.72, 14.28], [-1.7, 3.35, 14.04], [-0.01, 5.01, 15.11], [-1.6, 1.8, 16.16], [0.1, 6.79, 16.9], [-3.35, 3.37, 17.16], [-1.59, 5.27, 18.12], [-8.99, 9.31, 30.85], [-0.3, 5.01, 31.22], [-10.1, 11.97, 31.1], [1.52, 6.23, 29.29], [-7.47, 10.66, 29.08], [-11.03, 10.33, 29.32], [-9.07, 9.35, 27.28], [0.11, 4.82, 27.31], [-10.16, 12.0, 27.34], [1.58, 6.21, 25.46], [-7.53, 10.69, 25.46], [-11.0, 10.3, 25.46], [-9.05, 9.32, 23.6], [0.08, 4.81, 23.57], [-10.15, 12.01, 23.44], [1.52, 6.37, 21.82], [-7.45, 10.68, 21.84], [-10.92, 10.33, 21.55], [-8.82, 9.42, 20.0], [0.71, 4.58, 20.12], [-0.3, 0.57, 19.64], [-3.01, 4.24, 30.85], [-7.98, 6.7, 31.22], [-4.12, 6.91, 31.1], [-6.16, 7.92, 29.29], [-1.5, 5.6, 29.08], [-5.06, 5.26, 29.32], [-3.1, 4.28, 27.28], [-7.57, 6.51, 27.31], [-4.18, 6.94, 27.34], [-6.11, 7.9, 25.46], [-1.55, 5.62, 25.46], [-5.02, 5.24, 25.46], [-3.08, 4.27, 23.56], [-7.64, 6.56, 23.66], [-4.16, 6.89, 23.6], [-6.14, 7.95, 21.85], [-1.42, 5.55, 21.66], [-5.18, 5.29, 21.66], [-3.25, 4.4, 20.03], [-6.76, 7.86, 19.15], [-4.25, 7.15, 19.85], [-10.69, 5.93, 30.85], [-2.01, 1.64, 31.22], [-11.81, 8.6, 31.1], [-0.18, 2.85, 29.29], [-9.18, 7.28, 29.08], [-12.74, 6.95, 29.32], [-10.78, 5.97, 27.28], [-1.59, 1.45, 27.31], [-11.86, 8.63, 27.34], [-0.13, 2.83, 25.46], [-9.23, 7.31, 25.46], [-12.7, 6.93, 25.46], [-10.7, 5.99, 23.61], [-1.68, 1.51, 23.64], [-11.84, 8.69, 23.4], [-0.33, 2.72, 21.72], [-8.94, 7.24, 21.65], [-12.53, 6.91, 21.69], [-10.4, 5.82, 20.01], [-2.47, 1.79, 19.2], [-11.16, 8.38, 19.1], [-1.3, 7.62, 30.85], [-6.28, 10.08, 31.22], [-5.83, 3.53, 31.1], [-7.87, 4.54, 29.29], [-3.2, 2.22, 29.08], [-3.35, 8.64, 29.32], [-1.39, 7.66, 27.28], [-5.86, 9.89, 27.31], [-5.89, 3.56, 27.34], [-7.81, 4.52, 25.46], [-3.26, 2.24, 25.46], [-3.31, 8.62, 25.46], [-1.35, 7.61, 23.58], [-5.9, 9.9, 23.68], [-5.85, 3.56, 23.61], [-7.87, 4.5, 21.91], [-3.26, 2.2, 21.66], [-3.34, 8.57, 21.8], [-1.54, 7.6, 19.86], [-5.69, 10.03, 19.82], [-6.13, 3.42, 19.92]], "relaxed_positions_A": [[-10.25, 8.44, 7.18], [-8.54, 6.95, 8.46], [-8.54, 9.93, 8.46], [-10.24, 5.07, 9.04], [-8.54, 8.44, 10.37], [-6.83, 6.71, 11.16], [-6.83, 10.17, 11.17], [-8.54, 11.82, 12.17], [-10.26, 8.35, 13.21], [-8.53, 6.71, 14.32], [-8.57, 10.08, 14.07], [-6.86, 11.7, 15.24], [-8.54, 8.48, 16.18], [-10.4, 6.78, 17.03], [-10.34, 9.97, 17.28], [-8.71, 11.61, 18.34], [-6.83, 8.44, 7.18], [-5.12, 6.95, 8.46], [-5.12, 9.93, 8.46], [-6.83, 5.07, 9.04], [-5.13, 8.44, 10.37], [-3.42, 6.71, 11.16], [-6.83, 3.42, 11.17], [-8.54, 5.07, 12.17], [-6.84, 8.37, 13.19], [-5.16, 6.75, 14.38], [-5.16, 10.11, 14.06], [-6.84, 4.91, 15.17], [-5.1, 8.57, 16.21], [-6.73, 6.75, 16.9], [-6.73, 10.11, 17.55], [-8.55, 5.47, 18.17], [-3.42, 8.44, 7.18], [-1.71, 6.95, 8.46], [-5.12, 3.18, 8.46], [-3.42, 5.07, 9.04], [-1.71, 8.44, 10.37], [-0.0, 6.71, 11.16], [-3.42, 3.42, 11.17], [-5.12, 5.07, 12.17], [-3.42, 8.39, 13.19], [-1.69, 6.79, 14.35], [-5.09, 3.36, 14.05], [-3.39, 5.02, 15.13], [-1.72, 8.59, 16.2], [-3.45, 6.78, 16.95], [-3.52, 10.16, 17.5], [-5.02, 5.03, 18.05], [-0.0, 1.69, 7.18], [-11.95, 6.95, 8.46], [-11.95, 9.93, 8.46], [-10.24, 11.82, 9.04], [-11.96, 8.44, 10.37], [-10.25, 6.71, 11.16], [-10.25, 10.17, 11.17], [1.71, 5.07, 12.17], [-0.01, 1.61, 13.18], [-11.98, 6.7, 14.37], [-11.96, 10.1, 14.06], [-10.25, 11.68, 15.17], [-12.09, 8.5, 16.16], [-10.29, 13.35, 17.1], [0.07, 2.49, 18.3], [1.54, 4.91, 17.89], [-0.0, 8.44, 7.18], [1.7, 6.95, 8.46], [-1.71, 3.18, 8.46], [-0.0, 5.07, 9.04], [-1.71, 1.69, 10.37], [-10.25, 13.46, 11.16], [-0.0, 3.42, 11.17], [-1.71, 5.07, 12.17], [0.02, 8.38, 13.2], [1.7, 6.74, 14.36], [-1.72, 3.36, 14.07], [-0.02, 5.02, 15.13], [-1.59, 1.81, 16.18], [0.07, 6.81, 16.94], [-3.33, 3.41, 17.15], [-1.67, 5.38, 18.19], [-9.0, 9.24, 31.0], [-0.32, 4.94, 31.37], [-10.12, 11.91, 31.25], [1.51, 6.16, 29.44], [-7.49, 10.59, 29.23], [-11.05, 10.26, 29.47], [-9.09, 9.28, 27.43], [0.1, 4.76, 27.46], [-10.17, 11.94, 27.49], [1.56, 6.14, 25.61], [-7.54, 10.62, 25.61], [-11.01, 10.24, 25.61], [-9.05, 9.26, 23.77], [0.03, 4.76, 23.71], [-10.14, 11.93, 23.63], [1.59, 6.22, 21.96], [-7.5, 10.65, 21.98], [-10.91, 10.23, 21.69], [-8.79, 9.33, 20.11], [0.7, 4.49, 20.18], [-0.49, 0.54, 19.78], [-3.03, 4.18, 31.0], [-8.0, 6.63, 31.37], [-4.14, 6.84, 31.25], [-6.18, 7.85, 29.44], [-1.51, 5.53, 29.23], [-5.07, 5.19, 29.47], [-3.11, 4.22, 27.43], [-7.59, 6.45, 27.46], [-4.2, 6.87, 27.49], [-6.12, 7.83, 25.61], [-1.57, 5.55, 25.61], [-5.04, 5.17, 25.61], [-3.09, 4.18, 23.71], [-7.64, 6.49, 23.79], [-4.2, 6.82, 23.75], [-6.17, 7.91, 21.97], [-1.49, 5.48, 21.81], [-5.18, 5.21, 21.81], [-3.27, 4.3, 20.13], [-6.66, 7.87, 19.23], [-4.28, 7.05, 19.99], [-10.71, 5.87, 31.0], [-2.02, 1.57, 31.37], [-11.82, 8.53, 31.25], [-0.2, 2.78, 29.44], [-9.2, 7.22, 29.23], [-12.76, 6.88, 29.47], [-10.8, 5.9, 27.43], [-1.61, 1.38, 27.46], [-11.88, 8.56, 27.49], [-0.15, 2.77, 25.61], [-9.25, 7.24, 25.61], [-12.72, 6.86, 25.61], [-10.71, 5.92, 23.78], [-1.7, 1.43, 23.78], [-11.85, 8.58, 23.57], [-0.26, 2.66, 21.9], [-8.99, 7.18, 21.83], [-12.56, 6.82, 21.81], [-10.43, 5.79, 20.15], [-2.61, 1.78, 19.09], [-11.14, 8.35, 19.21], [-1.32, 7.55, 31.0], [-6.29, 10.01, 31.37], [-5.85, 3.47, 31.25], [-7.88, 4.47, 29.44], [-3.22, 2.15, 29.23], [-3.36, 8.57, 29.47], [-1.41, 7.59, 27.43], [-5.88, 9.82, 27.46], [-5.9, 3.5, 27.49], [-7.83, 4.45, 25.61], [-3.27, 2.18, 25.61], [-3.33, 8.55, 25.61], [-1.36, 7.55, 23.7], [-5.93, 9.84, 23.81], [-5.87, 3.5, 23.75], [-7.9, 4.45, 22.04], [-3.18, 2.1, 21.74], [-3.38, 8.53, 21.94], [-1.59, 7.53, 20.02], [-5.72, 10.06, 19.94], [-6.14, 3.37, 20.05]], "largest_force_eV_per_A": 0.134}, "notes_on_the_results": {"warnings": ["The joined cell has rearranged, moving an atom of Ti in TiSe by 1.5 Å and an atom of Ge in HfGe₂ by 2.2 Å, and another search could end elsewhere.", "The calculated cell of TiSe differs in shape from its measured one by over 5%, so the fit and the strains may not be the real crystal's."]}, "run_times": ["structure search with the learned potential PET-MAD and D3 (164 atoms): 410 s on 16 vCPUs (AMD EPYC).", "r²SCAN+rVV10 relaxation of a slab in our DFT code, 3 runs (80 to 164 atoms): 136 to 1,041 s each on 16 vCPUs (AMD EPYC, Intel Xeon).", "r²SCAN+rVV10 single point of a slab in our DFT code, 3 runs (80 to 164 atoms): 78 to 350 s each on 16 vCPUs (AMD EPYC, Intel Xeon)."]}